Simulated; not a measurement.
{"formula": "MoNi9In2", "space_group": "P4/mmm", "property": "optical response and colour of a metal", "method": {"name": "r²SCAN", "program": "dft", "known_error": "In our tests on 21 metals, its reflectance near 633 nm missed the measured one by 4 percentage points in the median, but by 19 to 28 in copper, TiN and AuAl₂, and in an earlier test by 38 in VN."}, "notes": ["The spectrum is that of independent particles, without local fields or spin–orbit coupling. The free electrons' damping isn't calculated, but taken as 0.1 eV. The transitions between bands are smeared by 0.1 eV, and their lifetimes, which would smooth peaks and dips, are left out.", "A reflectance is a flat surface's at normal incidence, and the colour is that of its mirror reflection in daylight. They and ε are means over polarisations. The film is free-standing and has that mean ε, and the sunlight is AM1.5G. The sphere is far smaller than the wavelength, and a value for a range is a mean over photon energy.", "The lowest plasmon is taken as the first energy at which ε₁ rises through zero with an ε₂ under 2, or under 5 if that zero is sharp. The strongest peak of energy loss can lie far higher. Over 8 eV ε₁ often grazes zero, so the plasmon can be many eV wide, and another zero could have counted. Its energy hasn't been tested against measurement."], "structure": {"cell": {"a": 3.658, "c": 10.965}, "sites": [["Mo", "1a", 0, 0, 0], ["Ni", "1c", 0.5, 0.5, 0], ["Ni", "2e", 0, 0.5, 0.5], ["Ni", "2h", 0.5, 0.5, 0.3285], ["Ni", "4i", 0, 0.5, 0.1549], ["In", "2g", 0, 0, 0.3318]], "relaxed_in": "r²SCAN", "starting_structure": "a calculated one, made by putting other elements into a structure from the Materials Project or the Crystallography Open Database and relaxing it with the learned potential PET-OMat"}, "values": {"unscreened_plasma_energy_of_free_electrons_eV": 2.19, "least_unscreened_plasma_energy_over_polarisations_eV": 1.53, "polarisation_of_plasmon_and_onset": "across c", "lowest_plasmon_eV": 14.18, "interband_onset_eV": null, "reflectance_percent": {"450 nm": 62, "550 nm": 64, "633 nm": 63, "650 nm": 64}, "permittivity_at_633_nm": {"ε1": -7.0, "ε2": 28}, "interband_ε2": {"0.5 eV": 65, "0.75 eV": 75, "1 eV": 87, "1.25 eV": 64, "1.5 eV": 43, "2 eV": 28, "3 eV": 14, "5 eV": 7.3}, "plasmonic_quality_−ε1/ε2_at_633_nm": 0.25, "colour_CIELAB": {"L*": 84, "a*": -1, "b*": 2, "C*": 2}, "sunlight_absorbed_by_an_opaque_piece_percent": 33, "daylight_through_a_10_nm_film_percent": 16, "width_of_hyperbolic_range_eV": 0.0, "absorption_of_a_small_sphere_in_water_um2_per_um3": {"400 to 700 nm": 13, "700 to 1350 nm": 2.8}, "mean_interband_ε2_from_800_to_2500_nm": 69}, "ground_state": {"method": "r²SCAN", "program": "dft", "energy_above_hull_meV_per_atom": 33, "magnetic_order": "none"}, "notes_on_the_results": {"notes": ["The free electrons' plasma energy is 2.19 eV (2.5 across c and 1.5 along c). The plasmon is given for light polarised across c, where the crystal conducts best. That polarisation's ε₁ first rises through zero at 0.19 eV, but with an ε₂ of 108 that is too damped to count as a plasmon. The lowest zero that is sharp, or has little loss, is the plasmon at 14.18 eV.", "Up to 8 eV, the mean ε₂ of the transitions between bands has a local peak of 87 at 1.0 eV. For light polarised across c, the ε₂ of the transitions between bands is already over 1 at 0.3 eV, the lowest energy that is looked at, so no onset is given. A clear window, in which it stays under 1 just above the plasmon, is looked for only where the plasmon lies under 5 eV.", "At 633 nm, depending on the polarisation, it reflects 66% across c and 58% along c, a contrast of 8 points.", "The absorption of a small sphere of it in water has no strong, clear peak between 0.5 and 5 eV, but rises to 70 μm² per μm³ by 5 eV. The sphere's plasmon needs ε₁ near −3.5 and a small ε₂.", "From 1.09 eV to 1.21 eV, ε₁ is negative for one polarisation and positive for another. But to count as hyperbolic it has to be larger in size than ε₂ in both, and no such range is 0.05 eV wide. Within that stretch it comes nearest at 1.14 eV, where ε is −5.8 + 80i across c and 6.1 + 69i along c."]}, "run_times": {"this_property": ["r²SCAN single point with independent-particle optics (12 atoms, 392 k-points, 201 bands, k·p interpolation between the k-points): 2.7 min on 4 vCPUs (AMD EPYC)."]}}